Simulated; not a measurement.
{"formula": "Rb2CuAuO4", "space_group": "Amm2", "property": "relaxed structure and formation energy", "method": {"name": "r²SCAN", "program": "our DFT code", "known_error": "On oxides and halides in our tests, it missed measured formation enthalpies by 0.07 eV per atom and volumes by 1% on average. Its competing phases and elements may have used any of our builds. Put on one zero, their energies agreed within 0.13 meV per atom in nine of ten, but about one magnetic run in fifty ended in another state."}, "notes": ["A learned potential took the relaxation's first steps, and DFT finished it. No distortion of lower symmetry was looked for, except any that an order of spins or orbitals brings, so the crystal may be unstable against one.", "The values with spin–orbit coupling rest on a further run, with no atom moved. All the others leave it out. In our tests on six compounds, our DFT code and VASP differed by 0.01 eV per atom on average in the coupling's effect on the formation energy.", "The hull is built from a list of measured and predicted phases of these elements, in the same method. Most of those were relaxed by a learned potential and then loosely by DFT, which in a few left the potential's cell as it was.", "In our tests the cohesive energies of 22 transition metals missed by 0.4 eV per atom on average, and a compound carries its elements' errors in proportion.", "A label such as Rb1 counts that element's sites, in the structure's order.", "The formation energy is relative to bcc Rb, fcc Cu, fcc Au and O₂ molecules.", "Our list of phases has no other structure of this formula, so none was compared.", "r²SCAN binds monovalent Cu in oxides too weakly against divalent Cu and the metal, by about 0.1 eV for each Cu atom in our test against measurement. So it makes Cu₂O unstable against CuO and Cu, though the real one is stable.", "r²SCAN puts Cu's and Ag's filled d levels too high, so such a compound's gap is typically 0.8 to 1.5 eV too narrow, and can close."], "values": {"formation_energy_eV_per_atom": -1.002, "energy_above_hull_meV_per_atom": 12, "cohesive_energy_eV_per_atom": 3.52, "band_gap_eV": 0.97, "gap_is_direct": false, "least_direct_gap_eV": 1.44, "density_g_per_cm3": 4.97, "volume_Å3_per_atom": 20.69, "magnetic_order": "none", "formation_energy_with_spin_orbit_eV_per_atom": -1.015, "band_gap_with_spin_orbit_eV": 0.93, "least_direct_gap_with_spin_orbit_eV": 1.38, "dimensions_of_bonding": 3, "is_polar": true, "nearest_neighbours_Å": {"Cu–O": 1.83, "Au–O": 2.0, "Rb–O": 2.78}, "neighbours": {"Rb1": "6 O (2 at 2.78 and 4 at 2.92 Å)", "Rb2": "6 O (2 at 2.85 and 4 at 3.05 Å)", "Cu": "4 O at 1.83 Å [CuO₄ square, angles 87 to 95°]", "Au": "4 O at 2.00 Å [AuO₄ square, angles 78 to 104°]", "O1": "1 Cu at 1.83 Å, 1 Au at 2.00 Å (Cu–O–Au 97°) and 3 Rb (1 at 2.85 and 2 at 2.92 Å)", "O2": "1 Cu at 1.83 Å, 1 Au at 2.00 Å (Cu–O–Au 97°) and 3 Rb (1 at 2.78 and 2 at 3.05 Å)"}, "shortest_distances_of_other_pairs_Å": {"Cu–Au": 2.88, "Rb–Cu": 3.35, "Rb–Au": 3.4, "Rb–Rb": 3.96}, "lowest_mixture_of_other_formulas": [{"formula": "RbAuO2", "space_group": "Cmcm", "share_of_atoms": 0.5, "formation_energy_eV_per_atom": -0.89, "structure_is_from": "the Materials Project"}, {"formula": "RbCuO2", "space_group": "Cmcm", "share_of_atoms": 0.5, "formation_energy_eV_per_atom": -1.139, "structure_is_from": "the Materials Project"}], "energy_above_that_mixture_meV_per_atom": 12}, "structure": {"cell": {"a": 5.752, "b": 4.782, "c": 12.036}, "sites": [["Rb", "2a", 0, 0, 0], ["Rb", "2b", 0.5, 0, 0.3913], ["Cu", "2a", 0, 0, 0.6953], ["Au", "2b", 0.5, 0, 0.6907], ["O", "4c", 0.2257, 0, 0.5884], ["O", "4c", 0.2343, 0, 0.798]], "relaxed_in": "r²SCAN", "before_relaxation": {"source": "a calculated one from the Open Quantum Materials Database", "space_group": "Amm2", "cell": {"a": 5.806, "b": 4.625, "c": 11.976}, "sites": [["Rb", "2a", 0, 0, 0], ["Rb", "2b", 0.5, 0, 0.3921], ["Cu", "2a", 0, 0, 0.696], ["Au", "2b", 0.5, 0, 0.6905], ["O", "4c", 0.224, 0, 0.587], ["O", "4c", 0.2332, 0, 0.7999]]}}, "notes_on_the_results": {"notes": ["Through its 4 O, Cu shares edges with 2 Au. Through its 4 O, Au shares edges with 2 Cu. That count leaves out Rb.", "No moments survive from a start with parallel spins.", "The band gap is indirect, from a point near k = (0, 0.39, 0) to the zone-boundary point k = (0.5, 0, 1). The least direct gap lies at a point near k = (0, 0.43, 0). Here k is in the reciprocal axes of the conventional cell."]}, "run_times": {"relaxation_and_ground_state": ["The learned potential PET-MAD, first guess at the structure, which DFT may not use (8 atoms): 11 s on 4 vCPUs (AMD EPYC).", "Our DFT code, r²SCAN single point, 3 runs (8 atoms): from 17 s (72 k-points) to 29 s (216 k-points) on 4 vCPUs (Intel Xeon), summing to 65 s.", "Our DFT code, r²SCAN relaxation, 2 runs (8 atoms): 20 s (120 k-points, 2 steps) and 23 s (48 k-points, 6 steps) on 4 vCPUs (Intel Xeon).", "Our DFT code, r²SCAN single point with band energies (8 atoms, 160 k-points, bands at 154 k-points): 9 s on 16 vCPUs (AMD EPYC).", "Our DFT code, r²SCAN single point with band energies, 2 runs (8 atoms, 160 k-points): 22 s (bands at 10 k-points) and 28 s (bands at 35 k-points) on 4 vCPUs (Intel Xeon).", "Our DFT code, r²SCAN+SOC single point with band energies (8 atoms, 72 k-points, bands at 13 k-points): 21 s on 16 vCPUs (Intel Xeon).", "Together these used 19 vCPU-minutes."]}}